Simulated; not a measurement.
{"material": "amorphous SiO₂/largely crystalline HfO₂ with an oxide layer of 75% Po and 25% In", "family": "dipole layers between amorphous silica and largely crystalline hafnia", "design": {"dopant": "Po", "codopant": "In", "share": 25}, "added_cations_1e14_per_cm2": {"In": 1.81, "Po": 5.44}, "method": "Learned potentials made this structure. NEP89 quenched the two films, and PET-MAD relaxed them, and then, with every mass set to 25 u, melted the middle of the stack at 5000 K, held it at 3200 K for 4.5 ps, cooled it to 1400 K in 9 ps and then to 100 K, and relaxed it. r²SCAN at 500 eV (PAW, Γ point, dipole correction) then relaxed it for up to 12 steps, towards 0.12 eV/Å. Atoms tagged 0 stayed where the potentials put them, and those tagged 2 moved as one body. The undoped stacks' and crystalline oxides' values were calculated beforehand in the DFT code, with the same PAW files. A threshold shift is the vacuum step of a blank, which is the same stack with a layer of HfO₂, less this stack's.", "check_against_measurements": "This method missed its check: for six elements, differences between mean shifts were 0.32 V off, where 0.25 was allowed and predicting no change gives 0.44. That supports a large change's direction, and not its size. The other quantities are unchecked. No measured shift was compared for In. No measured shift was compared for Po.", "limits": "There is no silicon channel, gate metal or fixed charge, and the layer was put at the interface by hand. The potentials have no explicit long-range electrostatics. PET-MAD's energies favour large dipoles more than r²SCAN's do, so it probably exaggerates differences between layers. The slab's free faces can set its gap. The melt's height is fixed by an assumed volume for each oxide, which the added thickness mostly repeats.", "note": "This is one small glass. Its step scatters from glass to glass by 0.6 to 1.2 V, depending on the layer, so only the mean of many is a prediction. A state's shares are as the DFT code divides it among the atoms, and another division would give other shares.", "zero_of_the_shifts": "The blank only adds HfO₂ to HfO₂, which should shift nothing, yet its vacuum step lies 0.26 ± 0.05 V from that of the stack with no layer, for an unknown cause. So the zero of these shifts is unsure by about that much, and those from the blank were mostly more negative than the measured ones.", "threshold_shift_of_all_cells_V": {"mean": -0.716, "standard_error": 0.068, "cells": 125, "mean_from_the_stack_with_no_layer": -0.455}, "r2SCAN": {"vacuum_step_hafnia_less_silica_eV": -0.678, "slab_gap_eV": 2.367, "highest_filled_state_shares": {"Si": 0.0, "O": 0.95, "Hf": 0.05, "Po": 0.0, "In": 0.0}, "lowest_empty_state_shares": {"Si": 0.02, "O": 0.47, "Hf": 0.01, "Po": 0.5, "In": 0.0}, "threshold_shift_V": -0.726, "largest_force_left_eV_per_angstrom": 0.928, "dopants": {"In": {"effective_coordination_number": 4.17, "oxygen_bond_angstrom": 2.075, "share_of_its_oxygens_on_Si": 0.78, "share_of_its_oxygens_on_Hf": 0.22}, "Po": {"effective_coordination_number": 3.61, "oxygen_bond_angstrom": 2.071, "share_of_its_oxygens_on_Si": 0.35, "share_of_its_oxygens_on_Hf": 0.65}}, "Si_O_Si_bridges": 40, "oxygens_on_one_Si": 16, "O_O_bonds": 0}, "structure_from_the_learned_potentials": {"cell_angstrom": [10.5, 10.5, 29.0], "elements": "Si O Si O O Si Si O Si O O O O Si O Si O O O O Si O Si O O Si Si Si O O O O Si O O Si O O O Si O O O Si O Si O O O O O O O Si Si O O O O O O O Si Si Si O Si O O Si O O O Hf O O O Hf Hf O Hf O O O O O O O O O O Hf O O O Hf O O O Hf O O O O O Hf O O O Hf O Hf O Hf Hf O Hf O O O O O Hf Hf O Hf Hf O O O Hf O Hf Hf O O Hf O O O Hf O Hf Hf O O Po O O Po In O O O O O Po Po O O Po O Po In O O O", "tags": "00001100011011111111101000011110101011010100110101001100111000000000110012211121221212212221111111212211222122122122121112221111221221122122211111111111111111111111111", "positions_angstrom": [[4.75, 7.036, 8.433], [2.42, 5.132, 5.687], [0.911, 1.338, 5.952], [9.968, 1.146, 5.183], [8.701, 7.954, 11.804], [7.185, 5.527, 9.083], [4.015, 5.354, 6.064], [6.361, 6.863, 8.643], [9.177, 10.267, 5.616], [10.24, 8.011, 9.7], [7.067, 8.313, 15.761], [8.077, 5.046, 7.785], [4.508, 1.354, 13.816], [4.05, 1.037, 10.494], [6.156, 4.417, 9.857], [10.247, 8.166, 11.353], [10.326, 4.385, 9.533], [8.647, 5.414, 12.737], [2.272, 4.209, 10.384], [2.105, 8.76, 9.439], [1.334, 4.7, 9.128], [4.184, 5.686, 7.673], [3.292, 8.563, 10.534], [8.884, 2.545, 7.897], [4.571, 6.675, 5.276], [6.017, 2.934, 6.039], [1.333, 4.062, 6.28], [7.253, 9.665, 14.856], [0.73, 7.149, 12.132], [2.785, 3.43, 12.82], [4.07, 9.969, 10.939], [9.097, 10.41, 7.256], [2.464, 4.072, 14.276], [2.568, 8.235, 5.295], [4.369, 0.954, 8.924], [8.727, 3.839, 6.924], [3.2, 7.93, 12.033], [6.978, 0.854, 9.541], [7.56, 3.459, 5.835], [7.899, 6.548, 11.838], [10.188, 4.301, 6.287], [5.196, 2.096, 11.028], [1.618, 2.688, 5.446], [0.97, 7.788, 8.648], [1.532, 6.278, 8.766], [8.173, 1.259, 10.52], [4.386, 8.223, 7.372], [8.198, 0.501, 11.932], [6.209, 0.022, 7.291], [9.564, 0.968, 9.742], [0.701, 8.116, 7.113], [10.209, 9.089, 5.095], [0.444, 2.757, 11.866], [1.984, 3.025, 11.457], [6.171, 10.5, 5.661], [0.667, 1.459, 7.551], [8.171, 5.897, 10.312], [2.62, 1.625, 10.928], [4.255, 7.445, 9.879], [5.818, 1.536, 5.2], [7.659, 10.104, 5.085], [1.819, 3.884, 7.802], [4.148, 8.184, 5.75], [5.887, 1.155, 8.401], [1.2, 8.951, 5.809], [4.926, 4.071, 5.647], [9.696, 1.158, 8.142], [5.078, 9.391, 5.16], [7.116, 0.542, 15.719], [6.209, 3.362, 11.097], [1.77, 10.483, 5.821], [5.759, 2.565, 7.61], [1.278, 9.442, 18.189], [4.273, 2.554, 23.49], [0.273, 9.557, 21.902], [1.357, 2.24, 18.159], [9.58, 3.986, 19.158], [1.996, 7.454, 13.719], [6.939, 7.804, 22.387], [6.764, 7.914, 20.281], [4.275, 6.052, 23.489], [3.13, 0.804, 23.912], [6.846, 2.183, 18.082], [5.572, 7.802, 23.86], [1.477, 8.078, 20.354], [0.275, 6.056, 21.902], [5.523, 9.556, 21.904], [3.914, 3.863, 15.062], [0.32, 4.304, 23.857], [8.049, 2.554, 22.099], [8.051, 6.054, 22.097], [2.782, 0.725, 18.568], [4.321, 7.794, 20.199], [9.334, 6.674, 17.072], [1.641, 4.008, 20.126], [0.327, 8.062, 16.875], [6.296, 4.279, 20.237], [1.345, 3.089, 15.027], [8.379, 4.304, 23.91], [9.6, 5.97, 19.026], [5.52, 2.555, 21.903], [3.131, 7.805, 23.911], [9.535, 1.826, 16.533], [9.458, 0.777, 19.269], [0.27, 2.553, 21.899], [9.524, 2.553, 23.486], [3.128, 4.304, 23.914], [3.049, 9.377, 14.226], [5.57, 4.303, 23.859], [9.527, 9.553, 23.49], [3.912, 2.782, 18.56], [9.524, 6.053, 23.487], [0.323, 0.805, 23.859], [0.019, 9.529, 19.809], [1.688, 4.304, 22.386], [2.801, 9.555, 22.1], [7.682, 7.911, 17.721], [5.523, 6.053, 21.902], [0.203, 9.664, 11.862], [3.871, 9.392, 18.355], [8.943, 2.636, 13.882], [8.381, 0.806, 23.914], [4.275, 9.554, 23.489], [6.938, 0.804, 22.388], [1.004, 6.458, 18.303], [5.453, 9.538, 19.811], [5.719, 6.217, 19.723], [6.732, 0.765, 20.353], [2.798, 2.555, 22.101], [2.802, 6.053, 22.1], [5.695, 2.395, 19.695], [5.571, 0.806, 23.861], [1.687, 0.803, 22.385], [2.778, 7.632, 18.946], [9.333, 7.982, 19.453], [8.05, 9.554, 22.106], [1.69, 7.804, 22.386], [1.475, 0.715, 20.237], [8.381, 7.801, 23.913], [0.322, 7.805, 23.858], [6.937, 4.304, 22.386], [5.579, 7.225, 17.664], [8.055, 0.718, 17.596], [0.107, 2.423, 19.739], [5.984, 3.861, 12.646], [7.821, 2.835, 10.947], [9.804, 0.475, 13.187], [7.574, 6.081, 18.739], [4.131, 7.113, 14.536], [4.507, 8.355, 16.258], [5.143, 8.05, 12.97], [6.346, 6.722, 12.09], [1.857, 5.528, 14.252], [4.28, 0.791, 19.884], [9.23, 9.334, 17.172], [2.726, 7.531, 16.827], [5.628, 2.874, 14.433], [9.781, 3.456, 15.488], [0.682, 8.203, 14.967], [6.151, 9.623, 13.69], [2.648, 0.758, 14.636], [8.792, 9.628, 14.247], [2.49, 4.229, 18.289], [9.563, 4.226, 11.403], [3.27, 0.73, 16.493], [6.807, 9.708, 18.238], [3.744, 5.681, 19.061]]}, "structure_after_r2SCAN": {"cell_angstrom": [10.5, 10.5, 29.0], "elements": "Si O Si O O Si Si O Si O O O O Si O Si O O O O Si O Si O O Si Si Si O O O O Si O O Si O O O Si O O O Si O Si O O O O O O O Si Si O O O O O O O Si Si Si O Si O O Si O O O Hf O O O Hf Hf O Hf O O O O O O O O O O Hf O O O Hf O O O Hf O O O O O Hf O O O Hf O Hf O Hf Hf O Hf O O O O O Hf Hf O Hf Hf O O O Hf O Hf Hf O O Hf O O O Hf O Hf Hf O O Po O O Po In O O O O O Po Po O O Po O Po In O O O", "tags": "00001100011011111111101000011110101011010100110101001100111000000000110012211121221212212221111111212211222122122122121112221111221221122122211111111111111111111111111", "positions_angstrom": [[4.75, 7.036, 8.433], [2.42, 5.132, 5.687], [0.911, 1.338, 5.952], [9.968, 1.146, 5.183], [8.686, 8.033, 11.775], [7.195, 5.528, 9.106], [4.015, 5.354, 6.064], [6.361, 6.863, 8.643], [9.177, 10.267, 5.616], [10.197, 7.986, 9.636], [6.436, 8.97, 15.456], [8.077, 5.046, 7.785], [4.451, 1.728, 13.854], [4.144, 1.092, 10.553], [6.186, 4.434, 9.896], [10.22, 8.218, 11.268], [10.379, 4.428, 9.61], [8.792, 5.513, 12.776], [2.416, 4.268, 10.276], [2.073, 8.791, 9.415], [1.361, 4.724, 9.118], [4.184, 5.686, 7.673], [3.265, 8.616, 10.496], [8.884, 2.545, 7.897], [4.571, 6.675, 5.276], [6.017, 2.934, 6.039], [1.333, 4.062, 6.28], [6.852, 10.201, 14.474], [0.707, 7.294, 12.116], [2.759, 3.86, 12.791], [4.057, 10.004, 10.909], [9.097, 10.41, 7.256], [2.363, 4.489, 14.252], [2.568, 8.235, 5.295], [4.378, 1.006, 8.966], [8.727, 3.839, 6.924], [3.155, 7.978, 11.983], [6.998, 0.843, 9.514], [7.56, 3.459, 5.835], [7.947, 6.587, 11.87], [10.188, 4.301, 6.287], [5.34, 2.085, 11.047], [1.618, 2.688, 5.446], [0.97, 7.788, 8.648], [1.56, 6.297, 8.747], [8.175, 1.257, 10.512], [4.386, 8.223, 7.372], [8.194, 0.507, 11.913], [6.209, 0.022, 7.291], [9.572, 0.977, 9.735], [0.701, 8.116, 7.113], [10.209, 9.089, 5.095], [0.611, 2.808, 11.805], [2.112, 3.213, 11.445], [6.171, 10.5, 5.661], [0.667, 1.459, 7.551], [8.17, 5.914, 10.353], [2.81, 1.769, 11.148], [4.259, 7.504, 9.869], [5.818, 1.536, 5.2], [7.659, 10.104, 5.085], [1.819, 3.884, 7.802], [4.148, 8.184, 5.75], [5.887, 1.155, 8.401], [1.2, 8.951, 5.809], [4.926, 4.071, 5.647], [9.696, 1.158, 8.142], [5.078, 9.391, 5.16], [6.66, 1.158, 15.211], [6.282, 3.4, 11.179], [1.77, 10.483, 5.821], [5.759, 2.565, 7.61], [0.59, 10.156, 17.531], [3.642, 3.292, 22.852], [-0.359, 10.296, 21.264], [0.662, 2.973, 17.544], [8.898, 4.722, 18.594], [1.923, 7.884, 13.687], [6.307, 8.542, 21.75], [6.099, 8.678, 19.602], [3.644, 6.791, 22.851], [2.498, 1.543, 23.274], [5.885, 2.888, 17.217], [4.94, 8.541, 23.222], [0.842, 8.82, 19.695], [-0.357, 6.794, 21.264], [4.892, 10.295, 21.266], [3.71, 4.197, 15.138], [-0.312, 5.042, 23.219], [7.417, 3.292, 21.461], [7.42, 6.793, 21.459], [2.107, 1.47, 17.999], [3.619, 8.466, 19.634], [8.607, 7.514, 16.609], [0.97, 4.792, 19.489], [-0.426, 8.848, 16.296], [5.556, 4.969, 19.574], [1.106, 3.547, 14.829], [7.748, 5.042, 23.272], [9.004, 6.704, 18.555], [4.889, 3.294, 21.265], [2.5, 8.543, 23.273], [8.678, 2.676, 16.304], [8.759, 1.548, 18.917], [-0.362, 3.291, 21.261], [8.893, 3.291, 22.849], [2.497, 5.043, 23.277], [2.774, 9.899, 13.803], [4.939, 5.041, 23.222], [8.896, 10.291, 22.852], [3.161, 3.471, 18.026], [8.892, 6.791, 22.849], [-0.309, 1.543, 23.221], [-0.652, 10.254, 19.186], [1.056, 5.043, 21.748], [2.17, 10.293, 21.462], [7.026, 8.634, 17.494], [4.892, 6.792, 21.264], [0.155, 9.757, 11.629], [3.134, 10.09, 17.841], [9.051, 2.827, 13.548], [7.75, 1.544, 23.276], [3.644, 10.293, 22.851], [6.306, 1.542, 21.751], [0.332, 7.257, 17.591], [4.677, 10.229, 19.239], [5.014, 6.896, 19.141], [6.166, 1.582, 19.558], [2.167, 3.293, 21.463], [2.17, 6.791, 21.462], [4.947, 3.128, 19.062], [4.94, 1.544, 23.223], [1.056, 1.542, 21.747], [2.11, 8.32, 18.29], [8.675, 8.646, 19.091], [7.418, 10.293, 21.468], [1.058, 8.542, 21.748], [0.807, 1.431, 19.61], [7.749, 8.54, 23.276], [-0.31, 8.544, 23.22], [6.306, 5.042, 21.748], [4.949, 7.945, 17.261], [7.324, 1.447, 17.4], [-0.547, 3.182, 19.154], [6.128, 3.866, 12.71], [7.882, 2.853, 10.892], [9.812, 0.333, 13.139], [6.986, 6.742, 18.319], [4.015, 7.654, 14.401], [4.073, 9.183, 15.836], [5.168, 8.18, 12.773], [6.413, 6.744, 12.229], [1.792, 5.962, 14.266], [3.606, 1.511, 19.349], [8.545, 10.151, 17.05], [2.202, 8.295, 16.099], [5.555, 3.146, 14.732], [9.487, 3.951, 15.063], [0.294, 8.982, 14.41], [5.96, 9.999, 13.157], [2.442, 1.342, 14.046], [8.459, 9.924, 14.319], [1.816, 4.928, 17.658], [9.582, 4.136, 11.472], [2.627, 1.29, 16.001], [5.95, 10.439, 17.622], [3.07, 6.378, 18.402]]}, "run_times": ["melt and quench of 2 cells with the learned potential PET-MAD, 64 runs (167 atoms): 2,156 to 4,934 s each on 4 vCPUs (AMD EPYC, Intel Xeon).", "r²SCAN relaxation, 125 runs (167 atoms): 555 to 2,486 s each on 16 vCPUs (AMD EPYC, Intel Xeon).", "HSE06 single point, 4 runs (167 atoms): 668 to 1,699 s each on 16 vCPUs (AMD EPYC, Intel Xeon)."]}